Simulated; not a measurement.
{"formula": "W2Al", "space_group": "P-3m1", "property": "optical response and colour of a metal", "method": {"name": "r²SCAN", "program": "dft", "known_error": "In our tests on 21 metals, its reflectance near 633 nm missed the measured one by 4 percentage points in the median, but by 19 to 28 in copper, TiN and AuAl₂, and in an earlier test by 38 in VN."}, "notes": ["The spectrum is that of independent particles, without local fields or spin–orbit coupling. The free electrons' damping isn't calculated, but taken as 0.1 eV. The transitions between bands are smeared by 0.1 eV, and their lifetimes, which would smooth peaks and dips, are left out.", "A reflectance is a flat surface's at normal incidence, and the colour is that of its mirror reflection in daylight. They and ε are means over polarisations. The film is free-standing and has that mean ε, and the sunlight is AM1.5G. The sphere is far smaller than the wavelength, and a value for a range is a mean over photon energy. The dip is the lowest clear local minimum from 390 to 750 nm, and its place is only rough.", "The lowest plasmon is taken as the first energy at which ε₁ rises through zero with an ε₂ under 2, or under 5 if that zero is sharp. The strongest peak of energy loss can lie far higher. Over 8 eV ε₁ often grazes zero, so the plasmon can be many eV wide, and another zero could have counted. Its energy hasn't been tested against measurement."], "values": {"unscreened_plasma_energy_of_free_electrons_eV": 6.13, "least_unscreened_plasma_energy_over_polarisations_eV": 5.57, "polarisation_of_plasmon_and_onset": "across c", "lowest_plasmon_eV": 22.33, "interband_onset_eV": null, "reflectance_percent": {"450 nm": 50, "550 nm": 49, "633 nm": 45, "650 nm": 44}, "permittivity_at_633_nm": {"ε1": 12, "ε2": 16}, "dip_in_reflectance": {"wavelength_nm": 740, "reflectance_percent": 40}, "interband_ε2": {"0.5 eV": 28, "0.75 eV": 17, "1 eV": 14, "1.25 eV": 15, "1.5 eV": 13, "2 eV": 17, "3 eV": 23, "5 eV": 17}, "colour_CIELAB": {"L*": 75, "a*": -1, "b*": -2, "C*": 2}, "sunlight_absorbed_by_an_opaque_piece_percent": 45, "daylight_through_a_10_nm_film_percent": 22, "width_of_hyperbolic_range_eV": 0.0, "absorption_of_a_small_sphere_in_water_um2_per_um3": {"400 to 700 nm": 8.8, "700 to 1350 nm": 7.7}, "mean_interband_ε2_from_800_to_2500_nm": 17}, "structure": {"cell": {"a": 4.438, "c": 2.724}, "sites": [["W", "2d", "1/3", "2/3", 0.3669], ["Al", "1a", 0, 0, 0]], "relaxed_in": "r²SCAN", "starting_structure": "a calculated one from the Alexandria database"}, "ground_state": {"method": "r²SCAN", "program": "dft", "energy_above_hull_meV_per_atom": 74, "magnetic_order": "none"}, "notes_on_the_results": {"notes": ["The free electrons' plasma energy is 6.13 eV (6.4 across c and 5.6 along c). The plasmon is given for light polarised across c, where the crystal conducts best. That polarisation's ε₁ first rises through zero at 1.49 eV, but with an ε₂ of 11 that is too damped to count as a plasmon. The lowest zero that is sharp, or has little loss, is the plasmon at 22.33 eV.", "Up to 8 eV, the mean ε₂ of the transitions between bands has a local peak of 24 at 3.1 eV. For light polarised across c, the ε₂ of the transitions between bands is already over 1 at 0.3 eV, the lowest energy that is looked at, so no onset is given. A clear window, in which it stays under 1 just above the plasmon, is looked for only where the plasmon lies under 5 eV.", "At 633 nm, depending on the polarisation, it reflects 44% across c and 48% along c, a contrast of 5 points by the unrounded values.", "Between 0.5 and 5 eV, a small sphere of it in water absorbs with its most prominent peak at 1.48 eV, where its cross-section for each volume is 11 μm² per μm³ and ε is −0.42 + 11i for the polarisation that absorbs most. By 5 eV that cross-section has risen further, to 31. The sphere's plasmon needs ε₁ near −3.5 and a small ε₂.", "From 4.60 eV to 4.95 eV, ε₁ is negative for one polarisation and positive for another, and that is the widest of several such stretches. But to count as hyperbolic it has to be larger in size than ε₂ in both, and no such range is 0.05 eV wide. Within that stretch it comes nearest at 4.68 eV, where ε is −1.1 + 17i across c and 1.4 + 21i along c."]}, "run_times": {"this_property": ["r²SCAN single point with independent-particle optics (3 atoms, 1,600 k-points, 42 bands, k·p interpolation between the k-points): 26 s on 4 vCPUs (Intel Xeon)."]}}